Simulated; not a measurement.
{"formula": "Sm(IO3)3", "space_group": "P2_1/c", "property": "point defect", "of": {"defect": "S on O's site", "site": ["O", "4e", 0.3627, 0.6641, 0.0466]}, "method": {"name": "HSE06 supercell at one k-point, with the atoms held where r²SCAN left them after a search in PBEsol, and corrected for its size", "program": "VASP 6.6.1, with our DFT code for the band gap and the permittivities, and pydefect 0.10.1 for the correction"}, "notes": ["No charge more positive than +4 was calculated, though it may reach one, so a level may be missing. An electron that might trap itself beside it wasn't sought. Only the nearest neighbours are listed, so longer bonds may be left out.", "The remaining notes are on the crystal's structure and ground state.", "Sm is calculated as trivalent, with its 4f electrons held in the core, so their moment and levels are left out. Its PAW file is pslibrary's, regenerated with an added f projector that was set by agreement with VASP.", "Sm's empty 4f level may really lie below the conduction band, and narrow the gap.", "The gap in r²SCAN is usually too narrow, unless a real 4f level lies inside it.", "The ground state's values with spin–orbit coupling are our DFT code's without it, plus the changes that VASP finds in r²SCAN, since our DFT code can't add it with our PAW files that hold 4f electrons in the core."], "caution": "Some of these results are doubtful; see the notes after them.", "values": {"host_band_gap_eV": 4.99, "stable_charges": null, "transition_levels": [{"charges": "+4/+3", "above_valence_band_eV": 0.95, "below_conduction_band_eV": 4.04}, {"charges": "+3/+2", "above_valence_band_eV": 1.46, "below_conduction_band_eV": 3.53}, {"charges": "+2/+1", "above_valence_band_eV": 1.78, "below_conduction_band_eV": 3.21}, {"charges": "+1/0", "above_valence_band_eV": 2.26, "below_conduction_band_eV": 2.74}, {"charges": "0/-1", "above_valence_band_eV": null, "below_conduction_band_eV": null}]}, "structure": {"cell": {"a": 7.205, "b": 8.596, "c": 13.499, "beta": 99.6}, "sites": [["Sm", "4e", 0.1736, 0.2433, 0.1444], ["I", "4e", 0.1692, 0.7061, 0.112], ["I", "4e", 0.2681, 0.0223, 0.8904], ["I", "4e", 0.3282, 0.544, 0.8578], ["O", "4e", 0.0224, 0.5232, 0.3873], ["O", "4e", 0.0283, 0.1691, 0.4864], ["O", "4e", 0.1478, 0.6919, 0.825], ["O", "4e", 0.1586, 0.5274, 0.1824], ["O", "4e", 0.233, 0.2086, 0.8256], ["O", "4e", 0.3207, 0.0792, 0.0205], ["O", "4e", 0.338, 0.0285, 0.2327], ["O", "4e", 0.3627, 0.6641, 0.0466], ["O", "4e", 0.4745, 0.1727, 0.6354]], "relaxed_in": "r²SCAN", "starting_structure": "a calculated one from the Materials Project"}, "ground_state": {"method": "r²SCAN", "program": "our DFT code", "energy_above_hull_meV_per_atom": 6, "magnetic_order_without_4f_moments": "none"}, "notes_on_the_results": {"notes": ["Charges from +4 to −2 were calculated, in a supercell of 104 atoms whose images lie 11.2 Å apart. There, at one mean-value k-point, away from Γ, VASP relaxed 27 defect structures with PBEsol, and then, with r²SCAN, the best at each charge that the defect held. A relaxation stops, often at its first step in the second functional, once it is predicted to gain under 4 meV more in the first or 8 meV in the second, and that gain is counted. One that runs out of steps may have up to 50 meV left. The size correction (after Kumagai and Oba) uses a static permittivity of 7.9 to 9.7 by axis. Of three sites it is on the one that is lowest at a charge of 0, by 0.52 and 0.93 eV in PBEsol. Its other charges were started only there, and on another site its levels may differ. Of the nine sites that O has, only three were calculated.", "VASP then ran HSE06 on seven of the defect's structures and on the perfect cell, with the atoms held. Those are the states that were stable in r²SCAN or might become so, and the hybrid hasn't tested any other charge. The valence-band top is the perfect cell's highest level, moved by r²SCAN's step from its k-point to the true top, and the gap of 5.0 eV is HSE06's by our DFT code. These values leave out spin–orbit coupling, which narrows the ground state's gap by 0.04 eV. The 4f electrons of Sm are held in the core, so any band edge, level or trapping that they would bring is left out.", "The study in r²SCAN has these doubts. At a charge of −1, but for the move of the conduction-band bottom to HSE06's, electrons are bound hardly more deeply than in the perfect crystal, if at all, and may lie on the host. So that charge isn't counted. Whether a charge more negative than 0 is stable isn't known, since that turns on an energy that this method can't give. The hybrid ran only on its structures, so a level beside a charge of −1 isn't settled here either.", "As the Fermi level rises through the gap, the defect's charge seems to go from +4 to +3, then +2, then +1, then 0, then −1. (+4/+3) lies 0.95 eV above the valence-band top and 4.04 eV below the conduction-band bottom. (+3/+2) lies 1.46 eV above the valence-band top and 3.53 eV below the conduction-band bottom. (+2/+1) lies 1.78 eV above the valence-band top and 3.21 eV below the conduction-band bottom. (+1/0) lies 2.26 eV above the valence-band top and 2.74 eV below the conduction-band bottom. (0/−1) isn't settled, and came out 3.51 eV above the valence-band top and 1.48 eV below the conduction-band bottom.", "Counting from the valence-band top, the study from r²SCAN's energies, in the same gap, has (+4/+3) at 0.88 eV; (+3/+2) at 1.52 eV; (+2/+1) at 1.78 eV; (+1/0) at 2.31 eV; (0/−1) at 3.32 eV; (−1/−2) at 4.39 eV. Not all of that study's levels are settled.", "At a charge of 0, it has 3 O at 1.48 to 1.62 Å, where O had 1 I at 1.81 Å (of which 1 I is now 3.89 Å away), and lies 1.8 Å off the site, and one O atom has moved 2.5 Å towards the defect's site. At a charge of −1, with one unpaired electron and 63% of the atoms' spin on one I and one O, it has 3 O at 1.49 to 1.55 Å, where O had 1 I at 1.81 Å (of which 1 I is now 4.01 Å away), and lies 1.9 Å off the site, and one O atom has moved 2.5 Å towards the defect's site. At a charge of +1, with one unpaired electron and 50% of the atoms' spin on one I, it has 3 O at 1.48 to 1.59 Å, where O had 1 I at 1.81 Å (of which 1 I is now 3.90 Å away), and lies 1.8 Å off the site, and one O atom has moved 2.5 Å towards the defect's site. At a charge of +2, it has 3 O at 1.46 to 1.72 Å, where O had 1 I at 1.81 Å (of which 1 I is now 3.90 Å away), and lies 1.8 Å off the site, and one O atom has moved 2.7 Å towards the defect's site. At a charge of +3, with one unpaired electron and 79% of the atoms' spin on one I and one O, it has 3 O at 1.47 to 1.71 Å, where O had 1 I at 1.81 Å (of which 1 I is now 3.90 Å away), and lies 1.8 Å off the site, and one O atom has moved 2.6 Å towards the defect's site.", "At a charge of +3, HSE06 leaves a force of 1.0 eV/Å, net of any in the perfect cell, on an atom, so that state might gain up to some tenths of an eV by relaxing.", "In the study in r²SCAN, the last hole at a charge of +4 is bound hardly more deeply, if at all, than one that traps itself in the perfect crystal, which gains 0.79 eV with its self-interaction avoided. So it may belong or pass to the host, and that charge may not be stable. HSE06 often makes so wide a gap too narrow, by a few tenths of an eV or, in the widest, by over 2 eV, so levels may lie further from one edge or both than is given, and one just inside the true gap may be missed.", "The remaining notes are on the crystal's structure and ground state.", "The crystal lies 6 meV per atom above another structure of this formula, one built by analogy with a form of PrI₃O₉, in space group P2_1/c too but with its atoms arranged differently."], "on_the_method": {"known_error": "This sort of defect wasn't checked systematically, but donors' levels deeper than 0.1 eV were 0.3 eV from measured ones on average, and anion vacancies' 0.5 eV."}}, "run_times": {"this_property": ["Our DFT code, r²SCAN single point (52 atoms, 18 k-points): 10 s on 16 vCPUs (AMD EPYC).", "Our DFT code, HSE06 single point with band energies (52 atoms, 8 k-points, bands at 1 k-point): 6.9 min on 32 vCPUs (Intel Xeon).", "Our DFT code, r²SCAN single point with band energies (52 atoms, 24 k-points, bands at 4 k-points): 12 s on 16 vCPUs (AMD EPYC).", "Our DFT code, r²SCAN DFPT Γ-point phonons, permittivity and Born charges with their ground state (52 atoms, 18 k-points): 83 min on 16 vCPUs (AMD EPYC).", "pydefect, finite-size charge corrections, 33 runs: 1 to 3 s each on 4 vCPUs, summing to 74 s.", "Its runs, timed or not, include those on the perfect crystal, and the semilocal search for the defect's structures."]}}